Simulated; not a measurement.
{"formula": "TlCr(SeO4)2", "space_group": "P-3", "property": "magnetocrystalline anisotropy and orbital moments", "method": {"name": "r²SCAN with spin–orbit coupling, in the projected form, by second variation", "program": "dft", "known_error": "On insulators with first-row d³ or high-spin d⁵ ions in our tests, it missed the measured anisotropy by up to 0.35 meV per magnetic atom. On eight of those in the DFT code, second variation missed by up to 0.13 meV, which was half of that crystal's measured value, and gave the wrong sign for one with a tiny anisotropy. r²SCAN has no unique form for spins that can tilt. On 60 random magnets with small cells, in the DFT code but with older PAW data and coarser k-meshes, the spin–orbit part in its multicollinear form, which we trust less, differed from the projected form's by a median of 21%, and had the other sign for 6. In the projected form, second variation came within 10% of self-consistent runs for 56 of the 58 of those that had both."}, "notes": ["These values belong to the calculated collinear order, which may well not be the real one, and another order would have others.", "With so heavy an element, second variation can be a third off a self-consistent result.", "The anisotropy is for 0 K, and includes the dipolar energy. We haven't tested the orbital moments against measurements.", "The remaining notes are on the crystal's structure and ground state.", "r²SCAN can choose the wrong magnetic order, or give one to a crystal that really has none."], "caution": "The crystal's structure or ground state is in some doubt; see the notes after the results.", "structure": {"cell": {"a": 4.945, "c": 8.528}, "sites": [["Tl", "1a", 0, 0, 0], ["Cr", "1b", 0, 0, 0.5], ["Se", "2d", "1/3", "2/3", 0.2998], ["O", "2d", "1/3", "2/3", 0.1097], ["O", "6g", 0.0323, 0.3342, 0.3616]], "relaxed_in": "r²SCAN", "starting_structure": "a calculated one, made by putting other elements into a structure from the Materials Project or the Crystallography Open Database and relaxing it with the learned potential PET-OMat"}, "values": {"anisotropy_constant_MJ_per_m3": 0.016, "anisotropy_energy_meV_per_magnetic_atom": 0.018, "easy_axis": "[−0.08 0.08 1]", "hard_axis": "[0.48 1 −0.02]", "direction_is_clear_of_the_known_error": false, "orbital_moments_μB": {"spins along [−0.08 0.08 1]": {"Cr": -0.028}, "spins along [1 0.03 0.04]": {"Cr": -0.027}}}, "ground_state": {"method": "r²SCAN", "program": "dft", "energy_above_hull_meV_per_atom": 8, "magnetic_order": "antiferromagnetic", "kind_of_order_is_decided_in_this_method": false}, "notes_on_the_results": {"notes": ["In the calculated order, spins are opposed in 2/3 of the Cr–Cr pairs at 4.95 Å. The real crystal's pattern can be another.", "Spin–orbit coupling is added to the collinear state by second variation. In r²SCAN the spin moments within atomic spheres are Cr ±2.40 μB. Without spin–orbit coupling, and on a rough k-mesh, the gap is about 2.9 eV.", "The easiest direction comes out as [−0.08 0.08 1]. Spins along [1 0.03 0.04] cost 0.0178 meV per magnetic atom more, and along [0.48 1 −0.02], the hardest, 0.0373. The barrier between the first two is K = 0.0158 MJ/m³. K is less than semilocal functionals usually miss by in an insulator, so which direction is easier isn't settled. The order has less symmetry than the crystal, and this is for the domain whose spins are reversed by the shortest step along [110] and kept by that along a.", "In meV per magnetic atom, the energy along [1 0.03 0.04] less that along [−0.08 0.08 1] is made of +0.0219 from spin–orbit coupling in second variation and −0.0041 from the dipolar fields between the atoms (without a sample's shape). Half the change in each element's spin–orbit energy is Tl −0.0028, Cr +0.0088, Se +0.0122, O +0.0038. That splits what two elements cause together equally between them, and would add up to the first part if second order were exact.", "Orbital moments are means over a site's atoms, projected on orthogonalised (Löwdin) atomic orbitals, in second variation, and positive where parallel to the atom's spin.", "The dipolar part is summed over the spin density of the run without spin–orbit coupling. It leaves out each atom's field on itself, taking an atom to be all the points that lie nearest to it. With touching spheres as the atoms, it would be −0.0062 meV per magnetic atom, in place of −0.0041.", "In its projected form, r²SCAN sees the spin density only along the direction that is being tested, so a tilt of the spins away from that direction has no exchange field.", "The finest k-mesh has 360 points, with a smearing of 0.05 eV. The directions are compared by their free energies at that smearing. The PAW data and the cutoff, of 594 eV, are the defaults of the DFT code.", "The remaining notes are on the crystal's structure and ground state.", "The magnetic order is undecided, since the lowest states are too close to rank with confidence.", "Without a U, the gap in r²SCAN of a compound with moments on an open d shell can be several times too narrow."]}, "run_times": {"this_property": ["r²SCAN single point (24 atoms, 45 k-points, spin-polarised): 23 s on 8 vCPUs (Intel Xeon).", "NumPy and SciPy, dipolar sum over the spin density: 10 s on 8 vCPUs (Intel Xeon).", "r²SCAN single point with force-theorem magnetic anisotropy, continued from the converged state (24 atoms, 45 k-points, 360-point k-mesh for the non-self-consistent bands, spin-polarised): 6.6 min on 8 vCPUs (Intel Xeon).", "Together these used 57 vCPU-minutes."]}}